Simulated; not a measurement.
{"formula": "Cu2CdGeS4", "space_group": "I-42m", "property": "surface energy and band edges", "of": {"face": "(1 1 0)", "termination": "half a plane of Cu, with S at 0.18 Å beneath it as cut"}, "method": {"name": "r²SCAN on a slab, with HSE06 for the band edges that are marked so", "program": "dft", "known_error": "In our tests on ten faces, ionisation energies were on average 0.4 eV off in HSE06 and 0.8 in r²SCAN, and up to 1.1 and 1.7 too low (MgO), and seven faces' affinities 0.3 and 0.4 eV off on average, and up to 0.9 and 1.2; the surface energy is untested."}, "notes": ["The cut leaves half of one plane on each side, and a face that ends in a whole plane can have very different values.", "The cut breaks 9.8 Cu–S (2.30 Å) and 4.9 Cd–S (2.54 Å) bonds per nm², for the two new faces together.", "The slab is bare and stoichiometric. A learned potential (PET-OMat) chose its cut and starting positions, from which r²SCAN relaxed it, with its middle held. A reconstruction may have been missed.", "The remaining notes are on the crystal's structure and ground state.", "r²SCAN puts Cu's and Ag's filled d levels too high, so such a compound's gap is typically 0.6 to 1.1 eV too narrow, and can close."], "caution": "Some of these results are doubtful; see the notes after them.", "values": {"surface_energy_J_per_m2": 0.67, "ionisation_energy_eV": 5.54, "electron_affinity_eV": 4.77, "ionisation_energy_hse06_eV": 6.16, "electron_affinity_hse06_eV": 4.56, "gap_at_face_eV": 0.76, "tensile_surface_stress_averaged_over_directions_N_per_m": 0.0, "outer_atoms_move_out_from_slab_middle_A": {"Cu": -0.66}}, "structure": {"cell": {"a": 5.495, "c": 10.474}, "sites": [["Cu", "4d", 0, 0.5, 0.25], ["Cd", "2a", 0, 0, 0], ["Ge", "2b", 0, 0, 0.5], ["S", "8i", 0.2267, 0.2267, 0.3663]], "relaxed_in": "r²SCAN", "starting_structure": "a calculated one from the Alexandria database", "slab": {"atoms": 40, "thickness_A": 19.4, "surface_cell": {"a": 6.52, "b": 6.52, "gamma": 106.8}}}, "ground_state": {"method": "r²SCAN", "program": "dft", "energy_above_hull_meV_per_atom": 0, "magnetic_order": "none"}, "notes_on_the_results": {"notes": ["Another cut of this face, which the learned potential puts about as low or lower, wasn't calculated to the end or failed a check."]}, "run_times": {"this_property": ["The learned potential PET-OMat, first guess at the structure, which DFT may not use (8 atoms): 11 s on 4 vCPUs (AMD EPYC).", "The learned potential PET-OMat, screening and relaxations of candidate slabs, 4 runs (at most 128 atoms): from 49 s (1 face) to 4.3 min (12 faces) on 16 vCPUs (AMD EPYC), summing to 7.9 min.", "r²SCAN relaxation in a fixed cell, 6 runs (cell with vacuum): from 21 s (24 atoms, 16 k-points, 5 steps) to 73 s (48 atoms, 15 k-points, 5 steps) on 16 vCPUs, summing to 4.3 min.", "r²SCAN single point, 10 runs: from 17 s (24 atoms, 9 k-points, cell with vacuum) to 86 s (8 atoms, 1,323 k-points) on 4 vCPUs (AMD EPYC), summing to 6.6 min.", "r²SCAN single point, 14 runs: from 14 s (32 atoms, 6 k-points, cell with vacuum) to 5.2 min (96 atoms, 30 k-points, cell with vacuum) on 16 vCPUs, summing to 17 min.", "r²SCAN single point with band energies, 3 runs (cell with vacuum): from 51 s (32 atoms, 36 k-points, bands at 28 k-points) to 95 s (48 atoms, 18 k-points, bands at 22 k-points) on 16 vCPUs (AMD EPYC), summing to 3.5 min.", "r²SCAN single point with band energies, 2 runs (8 atoms, bands at 1 k-point): 7 s (5×5×5 k-mesh) and 9 s (147 k-points) on 4 vCPUs (AMD EPYC).", "HSE06 single point with band energies (8 atoms, 5×5×5 k-mesh, bands at 1 k-point): 45 s on 16 vCPUs (AMD EPYC).", "HSE06 single point, 3 runs (cell with vacuum): from 43 s (24 atoms, 9 k-points) to 59 s (32 atoms, 6 k-points) on 16 vCPUs (AMD EPYC), summing to 2.7 min.", "Together these used 10 vCPU-hours.", "These runs were for 6 cuts of its faces together."]}}